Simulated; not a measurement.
{"title": "Alkene elimination, on α-cristobalite SiO₂(101) with 4.9 single silanols per nm²: first SiH₂(NEt₂)₂ binds at O–H and loses NEt₂ as HNEt₂; and in this step the grafted group's NEt₂ loses an alkene", "sort": "alkene elimination", "process": "Steps of this sort occur in a precursor's thermal decomposition, as in chemical vapour deposition. These molecules and this surface are one of many combinations that were calculated for comparison, and need not be a working process.", "equation": "O–SiH₂(NEt₂)* → O–SiH₂(NHEt)* + CH₂=CH₂", "notation": "A star marks what is bound to the surface. The atoms before a grafted atom count the surface's hydrogens that its ligands have taken, and it may be bonded to more. NEt₂ is diethylamido.", "surface": "α-cristobalite SiO₂(101) with 4.9 single silanols per nm², carrying the product of O–H* + SiH₂(NEt₂)₂ → O–SiH₂(NEt₂)* + HNEt₂. Its Si atom is bonded to one O of the face's own", "molecules": ["SiH₂(NEt₂)₂, bis(diethylamino)silane (BDEAS)"], "series": [{"series": "on several surfaces: first SiH₂(NEt₂)₂ binds at X–H and loses NEt₂ as HNEt₂; and in this step the grafted group's NEt₂ loses an alkene", "what_changes": "the surface", "here": "α-cristobalite SiO₂(101) with 4.9 single silanols per nm²"}, {"series": "on α-cristobalite SiO₂(101) with 4.9 single silanols per nm²: first SiH₂L₂ binds at O–H and loses L as HL; and in this step the grafted group's L loses an alkene", "what_changes": "the ligand L", "here": "NEt₂"}], "method": {"slab": "The slab was cut from the bulk crystal, with two sheets of tetrahedra. Its lowest layers are held at the bulk's places, and their cut bonds are capped with H. Its top was annealed with the learned potential PET-MAD-S 1.6, and r²SCAN+rVV10 then chose among several forms. The cell has r²SCAN+rVV10's own lattice constants. For this record DFT relaxed all but the 40 held atoms of the slab's 129 (Si₃₃C₄H₂₇NO₆₄), in a periodic cell of 12.86 by 12.86 Å at 99° (1.63 nm²) that is 25 Å high.", "dft": "Plane-wave PAW DFT in our DFT code, with a cutoff of 540 eV (around which the plane waves fade out), the Γ point alone, Gaussian smearing of 0.01 eV and a dipole correction. Each gas is one molecule in a box, at the same cutoff. Structures were converged on r²SCAN+rVV10's own forces, to 0.03 eV/Å unless a doubt says otherwise, by our optimiser, in which a learned potential only chooses the next point. Each energy is then a single point with a search for lower electronic states, magnetic ones included. The values in HSE06-D3(BJ), rev-vdW-DF2, RPBE and ωB97M-V are such single points on r²SCAN+rVV10's structures, and not those methods' own minima or saddles. RPBE has no dispersion term, so can put a state that dispersion binds, as it does a large adsorbed molecule, far too high.", "search": "Paths were searched with the potential PET-MAD (PET-MAD-S 1.6, learned from r²SCAN without spin), with D3(BJ) added. From 4 choices of reacting atoms it relaxed 201 poses with the bonds half made, tried to climb from 32 of them to saddles, and drove the bonds from 20 other starts, and found 40 paths, repeats included. The choices were of these sorts: through a ring of four atoms; with the hydrogen passed on by an OH bonded to one Si. A second learned potential made 176 further searches for saddles. 8 of the lowest paths were then tried in DFT. The record gives one that runs downhill from the gas if there is one, and otherwise the lowest, preferring those without side reactions. Each saddle has a negative curvature in DFT, and was followed down on both sides. A lower path, or another reaction altogether, may exist.", "clusters": "A value “on a cluster” is the slab's in ωB97M-V, plus the named method's less ωB97M-V's on C3H15NOSi2, which is cut from each structure around the reacting atoms, with H on its 5 cut bonds. A gas is its own cluster. Those runs are our DFT code's, all-electron and scalar-relativistic, with the functionals in x2c-TZVPPall with added diffuse functions, and with no counterpoise correction. CCSD(T) is on restricted Hartree–Fock orbitals, with a frozen core and frozen natural orbitals, in x2c-TZVPPall, and MP2 adds the step to x2c-QZVPPall with diffuse functions, without extrapolating. Whatever the cluster leaves out, such as most of a molecule's binding by dispersion, stays the hybrid's. As a test of the cut, the change from r²SCAN+rVV10 to ωB97M-V in the barrier differs by 0.04 eV between cluster and slab, or 2% of that value.", "zero_point_terms": "They are harmonic, from the vibrations of 17 atoms at and around the reacting bonds, with all the others held. Each is for r²SCAN+rVV10's own states, and needn't suit a method whose value is between others.", "warnings": "The optimiser's points go through the program's interface for dynamics, which can warn of a trajectory's energy whenever the search jumps to an unrelated structure. A real change of electronic state at a given structure shows against its single point, and is then listed as a doubt."}, "known_errors": ["This sort of step hasn't been checked against measurements. Where 17 of our saddles' energies from the gas were set against experiments, mostly for small molecules on silicon and metals, r²SCAN+rVV10 was off by 0.38 eV on average (70% of their mean size), and too low in 16. On the same structures the error was 0.30 eV (55%) in rev-vdW-DF2, 0.28 eV (51%) in RPBE.", "In 97 random steps of this kind, searched with one potential, a second search with twice the tries found a path more than 0.1 eV lower, or one with no barrier, in 16, where barriers averaged 0.9 eV. Three slower ones hadn't ended, and neither search can find a mechanism that wasn't among its routes.", "On our structures, mostly of non-metals, VASP's single points repeated 133 of r²SCAN+rVV10's barriers to 0.008 eV on average (1% of their mean size), and 159 reaction energies to 0.012 eV (1%). A finer k-mesh moved such values by under 0.01 eV on average (under 1%), and by 0.17 eV at most.", "Energies are electronic ones, extrapolated to no smearing, with no zero-point, thermal or entropy terms and no spin–orbit coupling. They hold for this slab and coverage, and the slab's size wasn't varied for this case."], "reacting_bonds": {"site_and_mechanism": "with the hydrogen passed on by an OH bonded to one Si", "bonds_to_form": ["O98–H128", "N117–H102"], "bonds_to_break": ["N117–C118", "C119–H128", "O98–H102"]}, "outcome": "One saddle was found on the path.", "values": [{"quantity": "barrier", "definition": "The energy of the saddle less that of the surface before the step. The path itself starts 0.03 eV above the latter, and no barrier between those two was calculated.", "eV": {"r²SCAN+rVV10": 2.02, "CCSD(T) on a cluster": 2.35, "HSE06-D3(BJ)": 2.23, "rev-vdW-DF2": 1.93, "RPBE": 2.03, "ωB97M-V": 2.3}, "agreement": "The slab's 4 methods with dispersion span 0.37 eV, or 18% of r²SCAN+rVV10's value.", "zero_point_term_to_add_eV": {"r²SCAN+rVV10": -0.15}}, {"quantity": "reverse barrier", "definition": "The energy of the saddle less that of the path's end.", "eV": {"r²SCAN+rVV10": 1.1, "CCSD(T) on a cluster": 1.55, "HSE06-D3(BJ)": 1.32, "rev-vdW-DF2": 1.03, "RPBE": 1.39, "ωB97M-V": 1.51}, "agreement": "The slab's 4 methods with dispersion span 0.48 eV, or 44% of r²SCAN+rVV10's value.", "zero_point_term_to_add_eV": {"r²SCAN+rVV10": -0.04}}, {"quantity": "reaction energy", "definition": "The energy of the products apart less that of the surface before the step. It's negative where the step releases energy. The surface after was relaxed from this path's end, and may not be in its lowest form.", "eV": {"r²SCAN+rVV10": 0.89, "CCSD(T) on a cluster": 0.79, "HSE06-D3(BJ)": 0.91, "rev-vdW-DF2": 0.83, "RPBE": 0.31, "ωB97M-V": 0.83}, "agreement": "The slab's 4 methods with dispersion agree on the sign, and span 0.08 eV, or 9% of r²SCAN+rVV10's value. RPBE, without dispersion, has the same sign as r²SCAN+rVV10.", "zero_point_term_to_add_eV": {"r²SCAN+rVV10": -0.14}}, {"quantity": "reaction energy before anything leaves", "definition": "The energy of the path's end less that of the surface before the step.", "eV": {"r²SCAN+rVV10": 0.92, "CCSD(T) on a cluster": 0.79, "HSE06-D3(BJ)": 0.91, "rev-vdW-DF2": 0.9, "RPBE": 0.64, "ωB97M-V": 0.8}, "agreement": "The slab's 4 methods with dispersion agree on the sign, and span 0.12 eV, or 13% of r²SCAN+rVV10's value. RPBE, without dispersion, has the same sign as r²SCAN+rVV10.", "zero_point_term_to_add_eV": {"r²SCAN+rVV10": -0.11}}, {"quantity": "desorption energy of what leaves", "definition": "The energy of the products apart less that of the path's end. It includes the surface's relaxation afterwards, and no barrier to it was searched for.", "eV": {"r²SCAN+rVV10": -0.03, "CCSD(T) on a cluster": 0.0, "HSE06-D3(BJ)": 0.0, "rev-vdW-DF2": -0.07, "RPBE": -0.34, "ωB97M-V": 0.03}, "agreement": "The slab's 4 methods with dispersion lie on both sides of zero, and span 0.10 eV.", "zero_point_term_to_add_eV": {"r²SCAN+rVV10": -0.03}}], "rate_constants": {"about": "log₁₀ of rates in s⁻¹ over one saddle at one site, by harmonic transition-state theory. Each takes its method's energies, and r²SCAN+rVV10's quantum vibrations of the atoms that the zero-point terms cover, with those under 50 cm⁻¹ raised to that. The spread is that of the methods with dispersion. It isn't the whole error, since tunnelling, other paths, anharmonic motion and the other atoms' entropy are left out. None is given where a barrier is too low for the theory, or from a molecule that the method binds by under 3kT. They haven't been checked against measurements, and aren't rates of growth or etching.", "tables": [{"of": "From the surface before the step over the saddle.", "rates": [{"celsius": 100, "log10_per_second": {"r²SCAN+rVV10": -12.8, "CCSD(T) on a cluster": -17.1, "HSE06-D3(BJ)": -15.6, "rev-vdW-DF2": -11.6, "RPBE": -12.9, "ωB97M-V": -16.5}, "spread_in_decades": 5.5}, {"celsius": 200, "log10_per_second": {"r²SCAN+rVV10": -7.3, "CCSD(T) on a cluster": -10.8, "HSE06-D3(BJ)": -9.6, "rev-vdW-DF2": -6.4, "RPBE": -7.4, "ωB97M-V": -10.3}, "spread_in_decades": 4.4}, {"celsius": 300, "log10_per_second": {"r²SCAN+rVV10": -3.8, "CCSD(T) on a cluster": -6.6, "HSE06-D3(BJ)": -5.6, "rev-vdW-DF2": -3.0, "RPBE": -3.9, "ωB97M-V": -6.2}, "spread_in_decades": 3.6}, {"celsius": 400, "log10_per_second": {"r²SCAN+rVV10": -1.3, "CCSD(T) on a cluster": -3.7, "HSE06-D3(BJ)": -2.8, "rev-vdW-DF2": -0.6, "RPBE": -1.3, "ωB97M-V": -3.4}, "spread_in_decades": 3.1}]}]}, "notes": ["A separate search over sites and conformers found no product of this equation alone that lies more than 0.05 eV below this path's."], "states": {"about": "All of these are r²SCAN+rVV10's, unless a key names another method. An atom's number is its place in the cell, and a bonded neighbour is any atom within about 1.3 times the sum of the covalent radii, which at a saddle can be a mere contact. Energies count from the surface before the step, with any arriving gas far away. An imaginary wavenumber is from DFT's curvature along a direction that the optimiser's model gave, so its size is a lower limit. Stiff vibrations are the harmonic ones above 1300 cm⁻¹, of the atoms around the reacting bonds alone. A slab's gap and edges are those of the whole thin slab at its k-points, surface states and underside included, so they aren't the material's own. Where a molecule has no bound empty level, its LUMO is a state of its box. The dipole is the whole cell's, and is positive where its positive end is on top.", "in_order": [{"state": "the surface before the step", "is": "a minimum", "energy_eV": 0.0, "lengths_Å": {"O98–H128": 5.18, "N117–H102": 1.65, "N117–C118": 1.48, "C119–H128": 1.09, "O98–H102": 1.02}, "bonded_neighbours_Å": {"O98": "H102 1.02, Si74 1.62", "H102": "O98 1.02", "N117": "C118 1.48, C116 1.48, Si112 1.75", "C118": "H126 1.09, H125 1.09, N117 1.48, C119 1.52", "C119": "H127 1.09, H129 1.09, H128 1.09, C118 1.52", "H128": "C119 1.09"}, "bader_charges_e": {"O98": -1.52, "H102": 0.63, "N117": -1.5, "C118": 0.37, "C119": 0.03, "H128": -0.01}, "gap_eV": {"r²SCAN+rVV10": 5.18, "HSE06-D3(BJ)": 6.03}, "band_edges_from_the_vacuum_eV": {"r²SCAN+rVV10": {"highest_filled": -6.23, "lowest_empty": -1.04}, "HSE06-D3(BJ)": {"highest_filled": -6.9, "lowest_empty": -0.87}}, "dipole_e_Å": 0.4}, {"state": "the path's start", "is": "a minimum", "energy_eV": 0.03, "lengths_Å": {"O98–H128": 2.82, "N117–H102": 1.65, "N117–C118": 1.49, "C119–H128": 1.09, "O98–H102": 1.02}}, {"state": "the saddle", "is": "a saddle", "energy_eV": 2.02, "lengths_Å": {"O98–H128": 1.22, "N117–H102": 1.02, "N117–C118": 2.02, "C119–H128": 1.38, "O98–H102": 2.22}, "angles_deg": {"C119–H128–O98": 173, "H102–O98–H128": 73, "C118–N117–H102": 100, "O98–H102–N117": 118}, "imaginary_wavenumber_per_cm": 967, "bonded_neighbours_Å": {"O98": "H128 1.22, Si74 1.60", "H102": "N117 1.02", "N117": "H102 1.02, C116 1.48, Si112 1.77", "C118": "H125 1.08, H126 1.09, C119 1.40", "C119": "H127 1.09, H129 1.09, H128 1.38, C118 1.40", "H128": "O98 1.22, C119 1.38"}, "bader_charges_e": {"O98": -1.51, "H102": 0.43, "N117": -1.39, "C118": 0.07, "C119": -0.17, "H128": 0.47}, "gap_eV": {"r²SCAN+rVV10": 4.19, "HSE06-D3(BJ)": 5.06}, "dipole_e_Å": 0.48}, {"state": "the path's end", "is": "a minimum", "energy_eV": 0.92, "lengths_Å": {"O98–H128": 0.97, "N117–H102": 1.01, "N117–C118": 3.57, "C119–H128": 2.32, "O98–H102": 2.52}, "bonded_neighbours_Å": {"O98": "H128 0.97, Si74 1.62", "H102": "N117 1.01", "N117": "H102 1.01, C116 1.47, Si112 1.70", "C118": "H125 1.08, H126 1.08, C119 1.33", "C119": "H129 1.08, H127 1.08, C118 1.33", "H128": "O98 0.97"}, "bader_charges_e": {"O98": -1.48, "H102": 0.39, "N117": -1.56, "C118": -0.06, "C119": -0.06, "H128": 0.62}, "gap_eV": {"r²SCAN+rVV10": 4.46, "HSE06-D3(BJ)": 5.38}, "dipole_e_Å": 0.09}, {"state": "the surface after the step", "is": "a minimum", "lengths_Å": {"O98–H128": 1.01, "N117–H102": 1.02, "O98–H102": 3.13}, "bonded_neighbours_Å": {"O98": "H128 1.01, Si74 1.62", "H102": "N117 1.02", "N117": "H102 1.02, C116 1.48, Si112 1.74", "H128": "O98 1.01"}, "bader_charges_e": {"O98": -1.51, "H102": 0.41, "N117": -1.54, "H128": 0.62}, "gap_eV": {"r²SCAN+rVV10": 5.4, "HSE06-D3(BJ)": 6.27}, "band_edges_from_the_vacuum_eV": {"r²SCAN+rVV10": {"highest_filled": -6.62, "lowest_empty": -1.22}, "HSE06-D3(BJ)": {"highest_filled": -7.31, "lowest_empty": -1.04}}, "dipole_e_Å": 0.24}, {"state": "the leaving gas", "is": "a molecule of C₂H₄", "stiff_vibrations_per_cm": [1384, 1473, 1683, 3120, 3136, 3196, 3226], "bonded_neighbours_Å": {"C118": "H126 1.08, H125 1.08, C119 1.32", "C119": "H127 1.08, H129 1.08, C118 1.32"}, "bader_charges_e": {"C118": -0.03, "C119": -0.03}, "homo_lumo_gap_eV": {"r²SCAN+rVV10": 6.24, "HSE06-D3(BJ)": 7.1}}]}, "structures": {"about": "Positions in Å of the reacting groups and the atoms that hold them, with the vacuum along +z. The slab is periodic in its plane, so two bonded atoms may be printed a cell apart. The minima and saddles are r²SCAN+rVV10's.", "the path's start": "Si74 1.19 10.68 12.36; O98 1.27 11.52 13.73; H102 1.80 11.25 14.56; Si112 4.13 11.97 15.67; C116 2.96 9.51 15.81; N117 2.71 10.97 15.90; C118 1.98 11.37 17.13; C119 0.52 11.70 16.88; H125 2.08 10.58 17.87; H126 2.47 12.25 17.57; H127 0.02 11.95 17.83; H128 0.42 12.56 16.22; H129 -0.01 10.87 16.43", "the saddle": "Si74 1.18 10.70 12.36; O98 1.35 11.54 13.71; H102 2.43 9.96 14.83; Si112 3.86 11.66 15.56; C116 3.46 9.02 16.37; N117 2.87 10.21 15.71; C118 1.23 10.69 16.79; C119 0.20 11.24 16.01; H125 1.17 9.67 17.14; H126 1.80 11.34 17.46; H127 -0.04 12.28 16.19; H128 0.75 11.37 14.75; H129 -0.65 10.60 15.81", "the path's end": "Si74 1.17 10.62 12.34; O98 1.29 11.41 13.75; H102 2.72 9.69 14.91; Si112 3.97 11.53 15.61; C116 3.67 8.92 16.58; N117 3.18 10.03 15.75; C118 -0.23 10.80 16.48; C119 -1.25 11.24 15.73; H125 -0.04 9.75 16.61; H126 0.44 11.48 16.99; H127 -1.45 12.30 15.61; H128 0.72 11.15 14.50; H129 -1.91 10.56 15.22"}, "run_times": ["search for the lowest product with the learned potential PET-MAD and D3(BJ), 2 runs (129 to 145 atoms): 860 to 1,112 s each on 16 vCPUs (AMD EPYC).", "first guesses at the step's saddles with the learned potential PET-MAD and D3(BJ), 2 runs (129 to 145 atoms): 413 to 593 s each on 16 vCPUs (AMD EPYC).", "relaxations with a learned potential, and not DFT, 2 runs (123 to 129 atoms): 28 to 47 s each on one shared H100.", "checks of the proposed structures with the learned potential PET-MAD and D3(BJ), 3 runs (129 to 145 atoms): 78 to 158 s each on 8 vCPUs (AMD EPYC, Intel Xeon).", "r²SCAN+rVV10 relaxation in our DFT code, with the learned potential PET-MAD choosing the steps, 11 runs (112 to 129 atoms): 32 to 258 s each on 16 vCPUs (AMD EPYC, Intel Xeon).", "r²SCAN+rVV10 single point in our DFT code, with a search for lower electronic states, 14 runs (112 to 129 atoms): 41 to 218 s each on 16 vCPUs (AMD EPYC, AMD EPYC 9755, Intel Xeon).", "r²SCAN+rVV10 relaxation of a molecule in our DFT code, with the learned potential PET-MAD choosing the steps (33 atoms): 34 s on 16 vCPUs (AMD EPYC).", "r²SCAN+rVV10 single point of a molecule in our DFT code, with a search for lower electronic states (33 atoms): 33 s on 16 vCPUs (AMD EPYC).", "search for the step's paths with the learned potential PET-MAD and D3(BJ) (129 atoms): 4,313 s on 16 vCPUs (AMD EPYC).", "searches for saddles and their ends with a learned potential, and not DFT, 3 runs (129 atoms): 41 to 175 s each on one shared H100.", "turning groups about their bonds, with no energies: 3 s on 4 vCPUs (Intel Xeon).", "r²SCAN+rVV10 search for saddles and their ends in our DFT code, with the learned potential PET-MAD choosing the steps (129 atoms): 2,266 s on 16 vCPUs (Intel Xeon).", "r²SCAN+rVV10 relaxation of a molecule in our DFT code, with the learned potential PET-MAD choosing the steps (6 atoms): 19 s on 8 vCPUs (AMD EPYC).", "r²SCAN+rVV10 single point of a molecule in our DFT code, with a search for lower electronic states (6 atoms): 22 s on 8 vCPUs (AMD EPYC).", "rev-vdW-DF2 single point of a molecule in our DFT code, with a search for lower electronic states (6 atoms): 31 s on 8 vCPUs (AMD EPYC).", "RPBE single point of a molecule in our DFT code, with a search for lower electronic states (6 atoms): 39 s on 8 vCPUs (Intel Xeon).", "HSE06-D3(BJ) single point of a molecule in our DFT code, with a search for lower electronic states (6 atoms): 35 s on 8 vCPUs (AMD EPYC).", "ωB97M-V single point of a molecule in our DFT code, with a search for lower electronic states (6 atoms): 79 s on 8 vCPUs (AMD EPYC).", "rev-vdW-DF2 single point in our DFT code, with a search for lower electronic states (129 atoms): 133 s on 16 vCPUs (Intel Xeon).", "RPBE single point in our DFT code, with a search for lower electronic states (129 atoms): 58 s on 16 vCPUs (Intel Xeon).", "HSE06-D3(BJ) single point in our DFT code, with a search for lower electronic states (129 atoms): 326 s on 16 vCPUs (Intel Xeon).", "ωB97M-V single point in our DFT code, with a search for lower electronic states (129 atoms): 759 s on 16 vCPUs (Intel Xeon).", "rev-vdW-DF2 single points on 3 structures in our DFT code, with a search for lower electronic states (129 atoms): 220 s on 16 vCPUs (AMD EPYC 9755).", "RPBE single points on 3 structures in our DFT code, with a search for lower electronic states (129 atoms): 101 s on 16 vCPUs (AMD EPYC).", "HSE06-D3(BJ) single points on 3 structures in our DFT code, with a search for lower electronic states (129 atoms): 670 s on 16 vCPUs (AMD EPYC).", "ωB97M-V single points on 3 structures in our DFT code, with a search for lower electronic states (129 atoms): 1,343 s on 16 vCPUs (AMD EPYC).", "r²SCAN+rVV10 force constants by finite differences in our DFT code, 4 runs (123 to 129 atoms): 628 to 1,595 s each on 16 vCPUs (AMD EPYC, Intel Xeon).", "r²SCAN+rVV10 force constants by finite differences in our DFT code (6 atoms): 201 s on 8 vCPUs (AMD EPYC).", "single points of a molecule or a capped cluster in HSE06-D3(BJ), ωB97M-V, r²SCAN+rVV10, in a triple-zeta basis, in our DFT code, 5 runs (6 to 22 atoms): 7 to 29 s each on 8 vCPUs (AMD EPYC).", "CCSD(T) of a molecule or a capped cluster in a triple-zeta basis, with MP2 in a quadruple-zeta one, in our DFT code, 3 runs (22 atoms): 108 to 225 s each on 16 vCPUs (Intel Xeon).", "CCSD(T) of a molecule or a capped cluster in a triple-zeta basis, with MP2 in a quadruple-zeta one, in our DFT code, 2 runs (6 to 16 atoms): 6 to 51 s each on 8 vCPUs (AMD EPYC)."]}